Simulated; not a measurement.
{"formula": "K3LiCd2H8", "space_group": "P-3m1", "property": "band gap", "method": {"name": "HSE06, without phonons or spin–orbit coupling, but for the values that name the coupling", "program": "dft", "known_error": "In our tests on crystals other than halides to which it gave 4 to 6 eV, HSE06 missed 14 measured band gaps by 0.4 eV on average, nearly always too narrow, and 28 edges of absorption by as much, either way."}, "notes": ["HSE06's band edges were sought on its k-mesh, at points where the ground state's bands lie at or near their edges, and where its own levels pointed to a narrower gap. So a place that symmetry doesn't fix is usually taken from those bands, and is only rough.", "Coordinates of k are in the reciprocal axes of the conventional cell."], "values": {"band_gap_eV": 4.75, "gap_type": "indirect", "valence_top_at": "near k = (0.15, 0.03, 0.04)", "conduction_bottom_at": "K", "least_direct_gap_eV": 5.12, "least_direct_gap_at": "A", "band_gap_with_spin_orbit_eV": 4.75}, "structure": {"cell": {"a": 5.818, "c": 7.608}, "sites": [["K", "1a", 0, 0, 0], ["K", "2d", "1/3", "2/3", 0.3405], ["Li", "1b", 0, 0, 0.5], ["Cd", "2d", "1/3", "2/3", 0.7725], ["H", "2d", "1/3", "2/3", 0.0043], ["H", "6i", 0.1661, 0.8339, 0.6693]], "relaxed_in": "r²SCAN", "starting_structure": "a calculated one from the Alexandria database"}, "ground_state": {"method": "r²SCAN", "program": "dft", "energy_above_hull_meV_per_atom": 19, "band_gap_eV": 4.21, "magnetic_order": "none"}, "notes_on_the_results": {"notes": ["Spin–orbit coupling doesn't change the gap in r²SCAN on this structure, and so is taken not to change HSE06's."]}, "run_times": {"this_property": ["HSE06 single point with band energies (14 atoms, 36 k-points, bands at 6 k-points): 27 s on 16 vCPUs (Intel Xeon).", "r²SCAN+SOC single point with band energies (14 atoms, 48 k-points, with a search for the band edges over many further k-points): 8 s on 16 vCPUs (Intel Xeon).", "Together these used 9.3 vCPU-minutes.", "Of these, the runs added for a study of the band edges with spin–orbit coupling (methods run: r²SCAN+SOC) used 2.1 vCPU-minutes.", "A calculation may also rest on runs that weren't added for it."]}}